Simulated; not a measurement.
{"formula": "C12H8N2O4S3", "space_group": "P2_12_12", "property": "Bader charges", "method": {"name": "r²SCAN+rVV10, with Bader's analysis of the density", "program": "our DFT code", "known_error": "In our tests on over 100 crystals, our DFT code's and VASP's mean charges of an element differed by 0.01 e in the median, and by about 0.3 e at most, in perchlorates, where our DFT code's match a calculation with all the electrons."}, "notes": ["Sites are numbered by element in the order of the structure's list, and are given only where an element's atoms differ by 0.05 e or more.", "A Bader charge is not an oxidation state: in a salt it's usually smaller, and in an alloy it also counts how the atoms share the space.", "Our own script averages the atoms' charges, and gives any maximum of the density on a bond between two like atoms of a non-metal or metalloid to those atoms.", "The remaining notes are on the crystal's structure and ground state.", "In a crystal of molecules, the gap in r²SCAN+rVV10 was typically 35 to 45% narrower than by G₀W₀ in our tests."], "structure": {"cell": {"a": 11.942, "b": 13.364, "c": 4.045}, "sites": [["C", "4c", 0.1064, 0.3971, 0.2496], ["C", "4c", 0.1536, 0.4709, 0.449], ["C", "4c", 0.1686, 0.8838, 0.5366], ["C", "4c", 0.1707, 0.3161, 0.1578], ["C", "4c", 0.2189, 0.8091, 0.7337], ["C", "4c", 0.2356, 0.9651, 0.4502], ["H", "4c", 0.0206, 0.4018, 0.165], ["H", "4c", 0.1045, 0.5346, 0.5289], ["H", "4c", 0.1374, 0.2575, 0.0013], ["H", "4c", 0.2016, 0.0236, 0.2949], ["O", "4c", 0.0615, 0.7115, 0.713], ["O", "4c", 0.1977, 0.662, 0.0261], ["N", "4c", 0.1563, 0.7222, 0.8316], ["S", "2a", 0, 0, 0.1221], ["S", "4c", 0.0266, 0.8741, 0.4101]], "relaxed_in": "r²SCAN+rVV10", "starting_structure": "a measured one from the Crystallography Open Database"}, "values": {"mean_charges_e": {"C": 0.03, "H": 0.1, "O": -0.5, "N": 0.31, "S": 0.09}, "charges_of_unlike_sites_e": {"C1": 0.01, "C2": -0.01, "C3": -0.16, "C4": 0.01, "C5": 0.28, "C6": 0.02, "S1": -0.05, "S2": 0.16}, "mean_basin_volumes_Å3": {"C": 10.4, "H": 6.0, "O": 15.7, "N": 7.2, "S": 23.4}}, "ground_state": {"method": "r²SCAN+rVV10", "program": "our DFT code", "energy_above_hull_meV_per_atom": 447, "magnetic_order": "none"}, "run_times": {"this_property": ["Our DFT code, r²SCAN+rVV10 single point with Bader charges (58 atoms, 72 k-points): 25 s on 16 vCPUs (AMD EPYC)."]}}